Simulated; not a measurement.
{"formula": "C3H7NO5", "space_group": "P2_1/c", "property": "band gap", "method": {"name": "HSE06, without phonons or spin–orbit coupling, but for the values that name the coupling", "program": "dft"}, "notes": ["HSE06's band edges were sought on its k-mesh, at points where the ground state's bands lie at or near their edges, and where its own levels pointed to a narrower gap. So a place that symmetry doesn't fix is usually taken from those bands, and is only rough.", "Coordinates of k are in the reciprocal axes of the conventional cell."], "values": {"band_gap_eV": 6.57, "gap_type": "indirect, but nearly direct", "valence_top_at": "Γ", "conduction_bottom_at": "near k = (0.33, 0, −0.33)", "least_direct_gap_eV": 6.59, "least_direct_gap_at": "near k = (0.35, 0, −0.41)", "band_gap_with_spin_orbit_eV": 6.57}, "structure": {"cell": {"a": 4.078, "b": 9.04, "c": 14.17, "beta": 95.92}, "sites": [["C", "4e", -0.012, 0.2078, 0.3547], ["C", "4e", 0.1812, 0.1499, 0.844], ["C", "4e", 0.1992, 0.0689, 0.3428], ["H", "4e", 0.1337, 0.609, 0.0326], ["H", "4e", 0.2042, 0.7056, 0.2057], ["H", "4e", 0.1962, 0.2041, 0.0344], ["H", "4e", 0.2966, 0.1932, 0.1534], ["H", "4e", 0.4649, 0.6144, 0.4201], ["H", "4e", 0.4522, 0.0516, 0.7521], ["H", "4e", 0.5162, 0.1981, 0.5875], ["O", "4e", 0.152, 0.7086, 0.0591], ["O", "4e", 0.2255, 0.5229, 0.9086], ["O", "4e", 0.2205, 0.0578, 0.9072], ["O", "4e", 0.2873, 0.1399, 0.7605], ["O", "4e", 0.3188, 0.0591, 0.2641], ["N", "4e", 0.385, 0.2042, 0.0885]], "relaxed_in": "r²SCAN+rVV10", "starting_structure": "a measured one from the Crystallography Open Database"}, "ground_state": {"method": "r²SCAN+rVV10", "program": "dft", "energy_above_hull_meV_per_atom": 92, "band_gap_eV": 5.27, "magnetic_order": "none"}, "notes_on_the_results": {"notes": ["Spin–orbit coupling doesn't change the gap in r²SCAN on this structure, and so is taken not to change HSE06's.", "The remaining notes are on the crystal's structure and ground state.", "Its volume ends 7% smaller than in the measured structure from which it began. The calculation leaves out thermal and zero-point expansion."], "on_the_method": {"known_error": "In our tests on 19 crystals other than halides to which it gave over 6 eV, HSE06 missed the measured gap, mostly an edge of absorption, by 0.65 eV on average, and was usually too narrow."}}, "run_times": {"this_property": ["HSE06 single point with band energies (64 atoms, 12 k-points, bands at 10 k-points): 33 s on 16 vCPUs (AMD EPYC).", "r²SCAN single point, 2 runs (64 atoms): 6 s (20 k-points) and 17 s (84 k-points) on 16 vCPUs (AMD EPYC).", "r²SCAN single point with band energies, 3 runs (64 atoms, 20 k-points): from 14 s (bands at 30 k-points) to 23 s (bands at 72 k-points) on 16 vCPUs (AMD EPYC), summing to 55 s.", "r²SCAN+SOC single point with band energies (64 atoms, 20 k-points, with a search for the band edges over many further k-points): 18 s on 16 vCPUs (AMD EPYC).", "Together these used 34 vCPU-minutes.", "Of these, the runs added for a study of the band edges with spin–orbit coupling (methods run: r²SCAN, r²SCAN+SOC) used 26 vCPU-minutes.", "A calculation may also rest on runs that weren't added for it."]}}